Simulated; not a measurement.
{"formula": "Sc2Nb3Si4", "space_group": "Pnma", "property": "surface energy and work function", "of": {"face": "(0 1 0)", "termination": "Si, with Sc at 0.75 Å beneath it as cut"}, "method": {"name": "r²SCAN on a slab", "program": "dft", "known_error": "In our r²SCAN tests, work functions were 0.2 eV too low on average and up to 0.7 (37 faces of 16 crystals), and five elements' mean surface energies within 21% of measurement; compounds' are untested."}, "notes": ["The surface stress is rough: in our test on one face of a metal, it went from 0.8 to 1.9 N/m with the mesh and the thickness.", "The slab is bare and stoichiometric. A learned potential (PET-OMat) chose its cut and starting positions, from which r²SCAN relaxed it. A reconstruction may have been missed, and no other thickness was tried."], "structure": {"cell": {"a": 6.697, "b": 13.108, "c": 6.894}, "sites": [["Sc", "8d", 0.0028, 0.0963, 0.1744], ["Nb", "4c", 0.3383, 0.25, 0.9943], ["Nb", "8d", 0.1635, 0.1253, 0.6761], ["Si", "4c", 0.2061, 0.25, 0.3646], ["Si", "4c", 0.4603, 0.25, 0.6131], ["Si", "8d", 0.1671, 0.5392, 0.4677]], "relaxed_in": "r²SCAN", "starting_structure": "a calculated one from the Materials Project", "slab": {"atoms": 36, "thickness_A": 13.1, "surface_cell": {"a": 6.7, "b": 6.89, "gamma": 90.0}}}, "values": {"surface_energy_J_per_m2": 1.9, "work_function_eV": 4.87, "tensile_surface_stress_averaged_over_directions_N_per_m": 1.3, "outer_atoms_move_out_from_slab_middle_A": {"Si": -0.06}}, "ground_state": {"method": "r²SCAN", "program": "dft", "energy_above_hull_meV_per_atom": 0, "magnetic_order": "none"}, "notes_on_the_results": {"notes": ["The cut breaks 17.3 Sc–Si (2.91 to 3.03 Å), 8.7 Nb–Si (2.59 Å), 8.7 Sc–Nb (3.28 Å), 4.3 Sc–Sc (3.49 Å) and 4.3 Si–Si (2.50 Å) bonds per nm², for the two new faces together."]}, "run_times": {"this_property": ["The learned potential PET-OMat, first guess at the structure, which DFT may not use (36 atoms): 7 s on 4 vCPUs (Intel Xeon).", "The learned potential PET-OMat, screening and relaxations of candidate slabs, 4 runs: from 72 s (at most 112 atoms, 1 face) to 3.4 min (at most 112 atoms, 12 faces) on 16 vCPUs (AMD EPYC), summing to 7.3 min.", "r²SCAN relaxation in a fixed cell, 5 runs (cell with vacuum): from 27 s (36 atoms, 36 k-points, 5 steps) to 3.0 min (72 atoms, 18 k-points, 7 steps) on 16 vCPUs, summing to 7.2 min.", "r²SCAN single point, 2 runs (36 atoms): 3.2 min (360 k-points) and 6.8 min (72 k-points, cell with vacuum) on 4 vCPUs.", "r²SCAN single point, 6 runs: from 41 s to 4.4 min (both of those: 72 atoms, 40 k-points, cell with vacuum) on 16 vCPUs, summing to 9.8 min.", "Together these used 7.2 vCPU-hours.", "These runs were for 5 cuts of its faces together."]}}